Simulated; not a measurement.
{"formula": "Ba3Au5", "space_group": "Cmcm", "property": "relaxed structure and formation energy", "method": {"name": "r²SCAN", "program": "our DFT code", "known_error": "On alloys and other crystals with few anions or none in our tests, it missed measured formation enthalpies by 0.05 eV per atom and volumes by 1.5% on average. Its competing phases and elements may have used any of our builds. Put on one zero, their energies agreed within 0.13 meV per atom in nine of ten, but about one magnetic run in fifty ended in another state."}, "notes": ["A learned potential took the relaxation's first steps, and DFT finished it. No distortion of lower symmetry was looked for, except any that an order of spins or orbitals brings, so the crystal may be unstable against one.", "The values with spin–orbit coupling rest on a further run, with no atom moved. All the others leave it out. In our tests on six compounds, our DFT code and VASP differed by 0.01 eV per atom on average in the coupling's effect on the formation energy.", "The hull is built from a list of measured and predicted phases of these elements, in the same method. Most of those were relaxed by a learned potential and then loosely by DFT, which in a few left the potential's cell as it was.", "In our tests the cohesive energies of 22 transition metals missed by 0.4 eV per atom on average, and a compound carries its elements' errors in proportion.", "The states at the Fermi level are averaged over about 0.1 eV.", "A label such as Ba1 counts that element's sites, in the structure's order.", "The formation energy is relative to bcc Ba and fcc Au.", "Our list of phases has no other structure of this formula, so none was compared."], "structure": {"cell": {"a": 4.75, "b": 11.856, "c": 17.056}, "sites": [["Ba", "4c", 0, 0.1099, 0.25], ["Ba", "8f", 0, 0.3803, 0.0906], ["Au", "4c", 0, 0.8254, 0.25], ["Au", "8f", 0, 0.0924, 0.0507], ["Au", "8f", 0, 0.3227, 0.6173]], "relaxed_in": "r²SCAN", "before_relaxation": {"source": "a guess, made by putting other elements into another crystal's structure, and relaxing or resizing it with learned potentials", "space_group": "Cmcm", "cell": {"a": 4.768, "b": 11.806, "c": 17.053}, "sites": [["Ba", "4c", 0, 0.1097, 0.25], ["Ba", "8f", 0, 0.3777, 0.0886], ["Au", "4c", 0, 0.8271, 0.25], ["Au", "8f", 0, 0.0874, 0.0539], ["Au", "8f", 0, 0.326, 0.6175]]}}, "values": {"formation_energy_eV_per_atom": -0.81, "energy_above_hull_meV_per_atom": 0, "cohesive_energy_eV_per_atom": 3.71, "band_gap_eV": 0.0, "states_at_fermi_level_per_eV_per_atom": 0.38, "unenhanced_sommerfeld_coefficient_mJ_per_K2_per_mol_of_atoms": 0.89, "density_g_per_cm3": 9.66, "volume_Å3_per_atom": 30.01, "magnetic_order": "none", "formation_energy_with_spin_orbit_eV_per_atom": -0.794, "band_gap_with_spin_orbit_eV": 0.0, "states_at_fermi_level_with_spin_orbit_per_eV_per_atom": 0.39, "dimensions_of_bonding": 3, "is_polar": false, "nearest_neighbours_Å": {"Au–Au": 2.79, "Ba–Au": 3.37}, "neighbours": {"Ba1": "9 Au at 3.37 to 3.49 Å", "Ba2": "11 Au at 3.40 to 3.67 Å", "Au1": "2 Au at 2.86 Å (104° apart) and 7 Ba (1 at 3.37, 2 at 3.49 and 4 at 3.67 Å)", "Au2": "3 Au (1 at 2.79 and 2 at 2.82 Å) and 6 Ba at 3.40 to 3.53 Å", "Au3": "3 Au (2 at 2.82 and 1 at 2.86 Å) and 6 Ba at 3.38 to 3.61 Å"}, "lowest_mixture_of_other_formulas": [{"formula": "BaAu2", "space_group": "P6/mmm", "share_of_atoms": 0.75, "formation_energy_eV_per_atom": -0.816, "structure_is_from": "the Materials Project"}, {"formula": "BaAu", "space_group": "Pnma", "share_of_atoms": 0.25, "formation_energy_eV_per_atom": -0.789, "structure_is_from": "the Materials Project"}], "energy_above_that_mixture_meV_per_atom": 0}, "notes_on_the_results": {"notes": ["The relaxed crystal is itself among the listed phases, one built by analogy with a form of Ba₃Ag₂Au₃.", "No lower state came from starting with parallel spins."]}, "run_times": {"relaxation_and_ground_state": ["The learned potential PET-MAD, first guess at the structure, which DFT may not use (16 atoms): 11 s on 4 vCPUs (Intel Xeon).", "Our DFT code, r²SCAN single point, 2 runs (16 atoms): 22 s (96 k-points, light settings) and 26 s (24 k-points, spin-polarised) on 4 vCPUs (AMD EPYC).", "Our DFT code, r²SCAN single point, 3 runs (16 atoms): from 11 s to 19 s (both of those: 96 k-points, spin-polarised, light settings) on 16 vCPUs, summing to 46 s.", "Our DFT code, r²SCAN relaxation (16 atoms, 96 k-points, 4 steps): 40 s on 16 vCPUs (Intel Xeon).", "Our DFT code, r²SCAN single point with band energies (16 atoms, 120 k-points, bands at 112 k-points): 23 s on 16 vCPUs (AMD EPYC).", "Our DFT code, r²SCAN single point with density of states (16 atoms, 54 k-points, 432-point k-mesh for the density of states): 23 s on 16 vCPUs (AMD EPYC).", "Our DFT code, r²SCAN+SOC single point with density of states (16 atoms, 54 k-points, 432-point k-mesh for the density of states): 68 s on 16 vCPUs (AMD EPYC).", "Together these used 57 vCPU-minutes."]}}